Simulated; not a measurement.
{"conductor": "CuAl2 (θ phase)", "space_group": "I4/mcm (140)", "shape": "a free-standing (110) film with both faces ending in Al that, as cut, lies 1.35 Å above the next layer, of Al", "atoms_in_the_bare_cut's_repeat": "Al22Cu10", "nominal_thickness_nm_at_r²SCAN's_lattice": 2.26, "series": ["The (110) films of CuAl2 (θ phase) with both faces ending in Al that, as cut, lies 1.35 Å above the next layer, of Al"], "about": "The ballistic conductance counts the channels that are open along the current, with the atoms at rest. It's the most that this perfect periodic structure could pass, with ideal contacts, and isn't a resistivity: a real line conducts far less once it's longer than a mean free path, and roughness can scatter its surface's states most.", "method": "Plane-wave PAW DFT in VASP, in r²SCAN, PBEsol and RPBE, at 450 eV, with the datasets Al and Cu, about 15 Å of vacuum and no dipole correction. The structure is r²SCAN's, and in PBEsol and RPBE it's scaled evenly to that method's own bulk volume, without being relaxed again. The self-consistent run, which gives the work function, has a Gaussian smearing of 0.06 eV, and k-points that span 60 Å or more. In its fixed potential we took the bands and their slopes at 120 k-points in r²SCAN. Our own script then continued each level linearly across its cell of that mesh, found the chemical potential at 300 K, and averaged the number of open channels over the electrons' energies. The bulk's values are calculated likewise, along the same direction. The nominal thickness is that of a layer that holds the conductor's atoms at the bulk's mean volume for an atom. The excess energy is at 0 K, over as much of the bulk crystal as its atoms make, with the rest as Al metal. That is a lower bound, as the conductor may form a richer compound before it can stand beside that element. 1 fΩ m² is 10⁻¹⁵ Ω m², and one quantum is 77.5 µS.", "structure_found_by": "It's a flat cut through the crystal. It keeps r²SCAN's bulk lattice along its plane, in the shortest repeat. PBEsol relaxed all its atoms, both as cut and from a shaken start with no symmetry. The shaken one ended no lower, to within 9 meV, so r²SCAN then relaxed the other. Longer repeats and other packings weren't searched, so it needn't be the lowest form, and a real film might reconstruct or break up. r²SCAN's relaxation has 0.1 eV of smearing, and k-points that span 40 Å or more. With those it also tried a start with parallel moments and one with mixed signs. No moment of 0.1 μB stayed that lowers the cell by 3 meV, so the final runs start with no spin.", "tests": "Our sums gave free electrons' exact conductance within 1% in one, two and three dimensions, but they can miscount at a node or a small gap, usually upwards, unless the mesh there is very fine. Several metals' bulk conductances are within about 1% of those that a second code, our DFT code, gave by another method, and CoSi's and CuAl2's within 3%. A finer mesh moved most tested bulks' by at most about 1%. In seven films, of Cu, Ru, Mo, NiAl, MoP, CoSi and NbAs, a cutoff of 600 eV, 5 Å more vacuum, denser k-points or a finer mesh for the bands moved r²SCAN's conductance by at most 1.1%, its excess energy by 0.4% and its work function by 0.03 eV (0.7%). ", "lab_check": "The conductance hasn't been checked against measurements. The work functions missed our check, on 24 clean faces of ten elements, in films of 1.5 nm or more, against Derry, Kern and Worth's recommended values (as arXiv:1902.07811 quotes them). On average r²SCAN's were 0.28 eV (5.9%) off, PBEsol's 0.20 eV (4.2%) and RPBE's 0.41 eV (8.7%), mostly too low, where our mark was 5%. Their changes between faces were 38 to 43% off, against a mark of 35%, though about 89% had the right sign.", "results": {"r²SCAN": {"ballistic_conductance_along": {"[001]": {"in_quanta_of_2e2_over_h_per_nm_of_width": 24.0, "per_area_of_the_cross_section_per_fOhm_m2": 0.821, "the_bulk's_per_fOhm_m2": 1.11, "over_the_bulk's": 0.736, "quanta_with_the_chemical_potential_shifted_by_eV": {"-0.2": 23.3, "-0.1": 23.9, "+0.1": 23.8, "+0.2": 24.4}, "conductivity_over_the_bulk's_if_all_states_had_one_lifetime": 0.574}, "[1-1-1]": {"in_quanta_of_2e2_over_h_per_nm_of_width": 22.5, "per_area_of_the_cross_section_per_fOhm_m2": 0.77, "the_bulk's_per_fOhm_m2": 0.955, "over_the_bulk's": 0.806, "quanta_with_the_chemical_potential_shifted_by_eV": {"-0.2": 21.8, "-0.1": 21.6, "+0.1": 22.1, "+0.2": 21.3}, "conductivity_over_the_bulk's_if_all_states_had_one_lifetime": 0.63}}, "density_of_states_at_the_chemical_potential_per_eV_and_atom_of_the_conductor": 0.366, "the_bulk's_density_of_states": 0.309, "work_function_eV": 4.49, "excess_energy_eV_per_atom": 0.089, "excess_energy_per_nominal_surface_J_m2": 1.13}, "PBEsol": {"lengths_scaled_by": 1.0025, "ballistic_conductance_along": {"[001]": {"in_quanta_of_2e2_over_h_per_nm_of_width": 24.4, "per_area_of_the_cross_section_per_fOhm_m2": 0.833, "the_bulk's_per_fOhm_m2": 1.14, "over_the_bulk's": 0.728, "quanta_with_the_chemical_potential_shifted_by_eV": {"-0.2": 24.0, "-0.1": 24.7, "+0.1": 24.0, "+0.2": 24.4}, "conductivity_over_the_bulk's_if_all_states_had_one_lifetime": 0.56}, "[1-1-1]": {"in_quanta_of_2e2_over_h_per_nm_of_width": 23.4, "per_area_of_the_cross_section_per_fOhm_m2": 0.801, "the_bulk's_per_fOhm_m2": 0.983, "over_the_bulk's": 0.815, "quanta_with_the_chemical_potential_shifted_by_eV": {"-0.2": 22.5, "-0.1": 22.8, "+0.1": 22.7, "+0.2": 21.7}, "conductivity_over_the_bulk's_if_all_states_had_one_lifetime": 0.633}}, "density_of_states_at_the_chemical_potential_per_eV_and_atom_of_the_conductor": 0.392, "the_bulk's_density_of_states": 0.327, "work_function_eV": 4.44, "excess_energy_eV_per_atom": 0.095, "excess_energy_per_nominal_surface_J_m2": 1.19}, "RPBE": {"lengths_scaled_by": 1.0202, "ballistic_conductance_along": {"[001]": {"in_quanta_of_2e2_over_h_per_nm_of_width": 23.6, "per_area_of_the_cross_section_per_fOhm_m2": 0.792, "the_bulk's_per_fOhm_m2": 1.13, "over_the_bulk's": 0.701, "quanta_with_the_chemical_potential_shifted_by_eV": {"-0.2": 24.3, "-0.1": 24.8, "+0.1": 23.4, "+0.2": 23.8}, "conductivity_over_the_bulk's_if_all_states_had_one_lifetime": 0.527}, "[1-1-1]": {"in_quanta_of_2e2_over_h_per_nm_of_width": 23.1, "per_area_of_the_cross_section_per_fOhm_m2": 0.776, "the_bulk's_per_fOhm_m2": 0.971, "over_the_bulk's": 0.799, "quanta_with_the_chemical_potential_shifted_by_eV": {"-0.2": 22.6, "-0.1": 22.9, "+0.1": 22.5, "+0.2": 21.3}, "conductivity_over_the_bulk's_if_all_states_had_one_lifetime": 0.617}}, "density_of_states_at_the_chemical_potential_per_eV_and_atom_of_the_conductor": 0.392, "the_bulk's_density_of_states": 0.335, "work_function_eV": 4.32, "excess_energy_eV_per_atom": 0.08, "excess_energy_per_nominal_surface_J_m2": 0.97}}, "agreement_on_the_conductance_per_area": {"[001]": {"range_across_methods_as_percent_of_their_mean": 5, "it_is": "below the bulk's in every method"}, "[1-1-1]": {"range_across_methods_as_percent_of_their_mean": 4, "it_is": "below the bulk's in every method"}}, "inside_the_film": {"about": "In r²SCAN. The shares of the conductance along [001] weigh each state by its projections on the atoms' spheres, which favour d orbitals.", "layers": 21, "spacings_of_the_top_layers_in_the_bulk_and_here_A": [[1.349, 1.257], [0.77, 0.883], [0.77, 0.703]], "percent_of_the_conductance_by_layer_from_the_top": [["Al2", 4.6], ["Al", 1.9], ["Cu2", 10.5], ["Al", 1.8], ["Al2", 4.4], ["Al", 2.2], ["Cu2", 10.4], ["Al", 2.1], ["Al2", 4.5], ["Al", 2.1], ["Cu2", 10.8], ["Al", 2.1], ["Al2", 4.5], ["Al", 2.1], ["Cu2", 10.4], ["Al", 2.2], ["Al2", 4.4], ["Al", 1.8], ["Cu2", 10.5], ["Al", 1.9], ["Al2", 4.6]]}, "structure_in_r²SCAN": {"repeat_A": [[4.7938, 0.0, 0.0], [2.3969, 4.2391, 0.0]], "currents'_directions": {"[001]": [1.0, 0.0, 0.0], "[1-1-1]": [0.492, -0.87, 0.0]}, "atoms_A": [["Al", 2.397, 3.486, 7.507], ["Al", 2.397, 0.753, 7.507], ["Al", 4.794, 2.12, 8.764], ["Cu", 5.992, 4.239, 9.647], ["Cu", 3.595, 4.239, 9.647], ["Al", 2.397, 2.12, 10.351], ["Al", 4.794, 3.465, 11.753], ["Al", 0.0, 0.774, 11.753], ["Al", 2.397, 2.12, 13.076], ["Cu", 3.595, 4.239, 13.864], ["Cu", 5.992, 4.239, 13.864], ["Al", 4.794, 2.12, 14.629], ["Al", 2.397, 3.467, 15.983], ["Al", 2.397, 0.772, 15.983], ["Al", 4.794, 2.12, 17.334], ["Cu", 5.992, 4.239, 18.1], ["Cu", 3.595, 4.239, 18.1], ["Al", 2.397, 2.12, 18.866], ["Al", 4.794, 3.467, 20.217], ["Al", 0.0, 0.772, 20.217], ["Al", 2.397, 2.12, 21.571], ["Cu", 3.595, 4.239, 22.336], ["Cu", 5.992, 4.239, 22.336], ["Al", 4.794, 2.12, 23.124], ["Al", 2.397, 3.465, 24.447], ["Al", 2.397, 0.774, 24.447], ["Al", 4.794, 2.12, 25.849], ["Cu", 5.992, 4.239, 26.553], ["Cu", 3.595, 4.239, 26.553], ["Al", 2.397, 2.12, 27.436], ["Al", 4.794, 3.486, 28.693], ["Al", 0.0, 0.753, 28.693]]}, "run_times": ["r²SCAN relaxation of a bulk crystal, in VASP, 4 runs (1 to 6 atoms): 12 to 274 s each on 16 vCPUs (AMD EPYC).", "r²SCAN bands of a bulk crystal, in VASP (6 atoms): 454 s on 32 vCPUs (AMD EPYC).", "PBEsol relaxation of a bulk crystal, in VASP, 4 runs (1 to 6 atoms): 6 to 126 s each on 16 vCPUs (AMD EPYC).", "PBEsol bands of a bulk crystal, in VASP (6 atoms): 163 s on 32 vCPUs (AMD EPYC).", "RPBE relaxation of a bulk crystal, in VASP, 4 runs (1 to 6 atoms): 6 to 134 s each on 16 vCPUs (AMD EPYC).", "RPBE bands of a bulk crystal, in VASP (6 atoms): 176 s on 32 vCPUs (Intel Xeon).", "PBEsol relaxation of a film, in VASP, 2 runs (32 atoms): 479 to 1,109 s each on 32 vCPUs (AMD EPYC, Intel Xeon).", "r²SCAN relaxation of a film, in VASP (32 atoms): 1,610 s on 32 vCPUs (AMD EPYC).", "r²SCAN single point of a film, in VASP, 2 runs (32 atoms): 2,466 to 2,523 s each on 32 vCPUs (AMD EPYC).", "r²SCAN bands of a film, in VASP (32 atoms): 3,873 s on 32 vCPUs (AMD EPYC).", "r²SCAN single point of a bulk crystal, in VASP, 2 runs (1 to 6 atoms): 20 to 382 s each on 16 vCPUs (AMD EPYC).", "PBEsol bands of a film, in VASP (32 atoms): 2,090 s on 32 vCPUs (AMD EPYC).", "PBEsol single point of a bulk crystal, in VASP, 2 runs (1 to 6 atoms): 5 to 424 s each on 16 vCPUs (AMD EPYC).", "RPBE bands of a film, in VASP (32 atoms): 2,628 s on 32 vCPUs (AMD EPYC).", "RPBE single point of a bulk crystal, in VASP, 2 runs (1 to 6 atoms): 37 to 441 s each on 16 vCPUs (AMD EPYC)."]}